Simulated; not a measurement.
{"formula": "Pt2CuIn", "space_group": "P4/mmm", "property": "Seebeck coefficient against doping and temperature", "of": {"carriers": "holes"}, "method": {"name": "Boltzmann equation at a constant relaxation time, on r²SCAN's bands with spin–orbit coupling", "program": "The DFT code and BoltzTraP2 26.3.1", "known_error": "In our tests on six undoped semimetals at 300 K, it had the wrong sign in four, and missed the measured coefficients by 9 to 177 μV/K. In later tests with the DFT code on ScAs and WSi₂, whose bands overlap by over 1 eV, it had the right signs, and missed their small coefficients by up to 7 μV/K. Our only test on a doped crystal whose bands overlap by over 0.1 eV in r²SCAN was Cu₃SbSe₄, which is really a semiconductor, and there it missed measured coefficients by up to 340 μV/K."}, "notes": ["Each mass is that of one parabolic band with as many holes and the same conductivity or Seebeck coefficient. Those are of the holes alone, and count the undoped crystal's own among them.", "The values without an axis are for grains of all orientations side by side.", "While one sign of carrier conducts, the coefficient depends on how the relaxation time changes with energy, and not on its length. The second set of values has scattering in proportion to the density of states, which in doped crystals missed measurements by more, nearly always falling short, and sometimes had the wrong sign. Among undoped semimetals it had the measured sign in CoSi, NbP, NbAs, TaAs and ScAs, but on r²SCAN's bands not in Fe₂VAl.", "Doping only moves the Fermi level in the static crystal's bands, which is crude at 10²¹ per cm³. Phonon drag and polarons are left out, and whether the crystal can be so doped or so heated isn't calculated.", "The remaining notes are on the crystal's structure and ground state.", "A real form can lie above another if it is made at high pressure or temperature. DFT can also misrank two forms, as r²SCAN puts rutile above anatase, and hcp Co above bcc."], "caution": "Some of these results are doubtful; see the notes after them.", "values": {"net_doping_per_cm3": [1e+18, 1e+19, 1e+20, 1e+21], "seebeck_coefficient_microvolt_per_K": {"300 K": [1, 1, 1, 1], "600 K": [1, 1, 1, 1], "900 K": [1, 1, 1, 2]}, "seebeck_coefficient_with_scattering_by_density_of_states_microvolt_per_K": {"300 K": [1, 1, 1, 0], "600 K": [1, 1, 1, 0], "900 K": [-2, -2, -2, -2]}, "seebeck_coefficient_by_axis_microvolt_per_K": {"a": {"300 K": [2, 2, 3, 3], "600 K": [5, 5, 5, 6], "900 K": [7, 7, 7, 8]}, "c": {"300 K": [-1, -1, -1, -2], "600 K": [-3, -3, -3, -4], "900 K": [-5, -5, -5, -6]}}, "conductivity_over_relaxation_time_1e18_per_ohm_m_s": {"300 K": [490, 490, 490, 490], "600 K": [490, 490, 490, 490], "900 K": [490, 490, 490, 490]}, "conductivity_over_relaxation_time_by_axis_1e18_per_ohm_m_s": {"a": {"300 K": [380, 380, 380, 390], "600 K": [380, 380, 380, 390], "900 K": [390, 390, 390, 390]}, "c": {"300 K": [700, 700, 700, 700], "600 K": [700, 700, 700, 690], "900 K": [700, 700, 700, 690]}}, "undoped_seebeck_coefficient_microvolt_per_K": {"300 K": 1, "600 K": 1, "900 K": 1}, "undoped_seebeck_coefficient_with_scattering_by_density_of_states_microvolt_per_K": {"300 K": 1, "600 K": 1, "900 K": -2}, "undoped_seebeck_coefficient_by_axis_microvolt_per_K": {"a": {"300 K": 2, "600 K": 5, "900 K": 7}, "c": {"300 K": -1, "600 K": -3, "900 K": -5}}, "undoped_conductivity_over_relaxation_time_1e18_per_ohm_m_s": {"300 K": 490, "600 K": 490, "900 K": 490}, "undoped_conductivity_over_relaxation_time_by_axis_1e18_per_ohm_m_s": {"a": {"300 K": 380, "600 K": 380, "900 K": 390}, "c": {"300 K": 700, "600 K": 700, "900 K": 700}}, "undoped_carriers_of_each_sign_per_cm3": {"300 K": 2.4e+21, "600 K": 2.5e+21, "900 K": 2.6e+21}, "fermi_level_below_the_valence_band_top_eV": {"300 K": [0.49, 0.49, 0.49, 0.55], "600 K": [0.49, 0.49, 0.49, 0.55], "900 K": [0.49, 0.49, 0.49, 0.55]}, "conductivity_mass_in_electron_masses": {"300 K": [0.22, 0.22, 0.22, 0.24], "600 K": [0.22, 0.22, 0.23, 0.25], "900 K": [0.24, 0.24, 0.24, 0.26]}, "seebeck_mass_in_electron_masses": {"300 K": [0.8, 0.8, 0.8, 0.78], "600 K": [0.84, 0.84, 0.83, 0.8], "900 K": [0.87, 0.87, 0.86, 0.82]}, "highest_power_factor_over_relaxation_time_1e10_W_per_m_K2_s": {"300 K": 0.033, "600 K": 0.086, "900 K": 0.13}, "doping_at_that_power_factor_per_cm3": {"300 K": 4e+20, "600 K": 1e+21, "900 K": 1e+21}, "seebeck_coefficient_at_that_power_factor_microvolt_per_K": {"300 K": 1, "600 K": 1, "900 K": 2}, "overlap_of_these_bands_eV": 1.17}, "structure": {"cell": {"a": 4.042, "c": 3.774}, "sites": [["Pt", "2e", 0, 0.5, 0.5], ["Cu", "1a", 0, 0, 0], ["In", "1c", 0.5, 0.5, 0]], "relaxed_in": "r²SCAN", "starting_structure": "a calculated one from the Materials Project"}, "ground_state": {"method": "r²SCAN", "program": "dft", "energy_above_hull_meV_per_atom": 9, "magnetic_order": "none"}, "notes_on_the_results": {"notes": ["The undoped crystal's own electrons and holes change the coefficient by 10 μV/K or more up to 10²¹ per cm³ at 300 K, up to 10²¹ at 600 K and up to 10²¹ at 900 K, and the second set's often at heavier doping and lower temperature too. Those values hang on the overlap, and on giving electrons and holes the same relaxation time.", "The bands have an overlap of 1.17 eV, against an overlap of 1.29 eV without spin–orbit coupling. A narrow gap or an overlap can change much with the method, and these results with it.", "Within 0.3 eV of their top, the valence bands have maxima at a point near k = (0.19, 0.19, 0.22) (8 valleys), at a point near k = (0, 0, 0.21) (2 valleys, 0.16 eV lower) and at Z (one valley, 0.18 eV lower). Here k is in the reciprocal axes of the conventional cell. Valleys with a barrier of under 15 meV between them count as one.", "BoltzTraP2 interpolated the bands from 848 k-points that symmetry leaves distinct, and misses further points in and around the overlap by about 5 meV.", "If the real crystal has a gap, even HSE06 may leave it too narrow or closed, since the structure was relaxed without one, which can move the bonds that set it.", "The undoped values hang on the overlap, and the coefficient above all on the assumption that electrons and holes have the same relaxation time. At 900 K the two sets disagree even in its sign, so the bands alone don't settle it.", "The highest power factor is sought among the dopings of 10¹⁷ to 10²¹ per cm³ that give the coefficient the carriers' own sign, and leave the Fermi level within 0.5 eV of the overlap. At 600 and 900 K it is still rising at one of those limits. At 300, 600 and 900 K its coefficient is under 100 μV/K in size, so the carriers' own conduction of heat would leave a poor thermoelectric.", "The remaining notes are on the crystal's structure and ground state.", "The crystal lies 9 meV per atom above another structure of this formula, one from OQMD in space group I4/mmm."]}, "run_times": {"this_property": ["r²SCAN+SOC single point with band energies, 4 runs (4 atoms, 784 k-points): from 12 s (bands at 70 k-points) to 19 s (bands at 270 k-points) on 16 vCPUs (AMD EPYC), summing to 61 s.", "BoltzTraP2, band interpolation and Boltzmann transport (4 atoms, 9 bands, 848 irreducible k-points): 49 s on 4 vCPUs (Intel Xeon).", "BoltzTraP2, band interpolation and search for valleys (4 atoms, 9 bands, 848 irreducible k-points): 41 s on 4 vCPUs (Intel Xeon).", "Together these used 22 vCPU-minutes."]}}